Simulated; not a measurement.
{"formula": "Nb2PdGa", "space_group": "P4/mmm", "property": "orbital make-up of the electronic states", "method": {"name": "r²SCAN, with Löwdin's projections of the states", "program": "our DFT code", "known_error": "In our tests on 61 crystals, our DFT code and VASP agreed within 0.05 eV on a centre and 1 point on a share nine times in ten, but another choice of orbitals often changes a share by 10 to 60% of itself, and typically moves a centre by 0.1 eV, or by 0.3 for an early metal's d and 0.7 for a metal's p."}, "notes": ["Our DFT code projects the states on free atoms' orbitals, made orthogonal by Löwdin's method, and our own script averages over energy, so counts and shares are approximate.", "A shell's centre is the mean energy of the middle 80% of its filled states, over all its element's atoms, and its marks are the means around their 10% and 90% points. Its count includes its share of the bonds, so a formally empty shell has one too.", "Energies are from the Fermi level, and states are counted down to −12 eV, or −17 for Nb 4d, Ga 4s and Ga 4p. A shell may have gaps between its marks, so its centre is a mean and needn't be a level. Weight in a distant band can pull a mark far out, and the centre too.", "Densities of states are of both spins, and are converged to about 5%, except beside narrow peaks and in dips. Those at the Fermi level are averaged over about 0.1 eV, so beside a steep edge they take in its tail.", "The rest of the states lies in shells that aren't named, such as most elements' outer s, or in no orbital, as between the atoms. Most metals' empty p shells aren't projected on, so their neighbours' counts and shares take in part of that weight."], "values": {"filled_shells": {"Nb 4d": {"electrons_per_atom": 4.3, "centre_eV": -2.24, "lower_mark_eV": -5.0, "upper_mark_eV": -0.4}, "Pd 4d": {"electrons_per_atom": 9.1, "centre_eV": -3.75, "lower_mark_eV": -4.8, "upper_mark_eV": -1.8}, "Ga 4s": {"electrons_per_atom": 1.1, "centre_eV": -7.25, "lower_mark_eV": -8.4, "upper_mark_eV": -2.8}, "Ga 4p": {"electrons_per_atom": 2.3, "centre_eV": -3.06, "lower_mark_eV": -5.3, "upper_mark_eV": -0.7}}, "states_at_the_fermi_level_per_eV_per_atom": 0.62, "mean_states_per_eV_per_atom_in_ranges_from_the_fermi_level": {"−1.5 to 0 eV": 0.77, "−0.3 to 0 eV": 0.64, "0 to 0.3 eV": 0.68, "0 to 1.5 eV": 0.5}, "shares_at_the_fermi_level_percent": {"Nb 4d": 73, "Pd 4d": 12, "Ga 4p": 7, "the rest": 8}, "states_at_the_fermi_level_per_eV_per_atom_of_its_element": {"Nb 4d": 0.9, "Pd 4d": 0.29, "Ga 4s": 0.009, "Ga 4p": 0.16}}, "structure": {"cell": {"a": 3.852, "c": 4.358}, "sites": [["Nb", "2e", 0, 0.5, 0.5], ["Pd", "1a", 0, 0, 0], ["Ga", "1c", 0.5, 0.5, 0]], "relaxed_in": "r²SCAN", "starting_structure": "a calculated one from the Alexandria database"}, "ground_state": {"method": "r²SCAN", "program": "our DFT code", "energy_above_hull_meV_per_atom": 93, "magnetic_order": "none"}, "notes_on_the_results": {"notes": ["Within 1.5 eV of the Fermi level the density of states, per eV and atom and averaged over about 0.1 eV, is highest (0.94) at the lower end of that range. Within 1.5 eV of the Fermi level it is lowest (0.30) at +0.95 eV."]}, "run_times": {"this_property": ["Our DFT code, r²SCAN single point with density of states (4 atoms, 648 k-points, 4,335-point k-mesh for the density of states): 25 s on 4 vCPUs (Intel Xeon)."]}}